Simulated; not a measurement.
{"formula": "Sr2TaN3", "space_group": "Cmc2_1", "property": "point defect", "of": {"defect": "interstitial Ta"}, "method": {"name": "r²SCAN supercell at one k-point, searched from several starting structures in PBEsol, corrected for its size, and set against HSE06's band edges", "program": "VASP 6.6.1, with our DFT code for the band edges and the permittivity, and pydefect 0.10.1 for the correction"}, "notes": ["Charges from +5 to −3 were calculated, in a supercell of 72 atoms whose images lie 11.2 Å apart. There, at one mean-value k-point, away from Γ, VASP relaxed 19 defect structures with PBEsol, and then, with r²SCAN, the best at each charge that the defect held. A relaxation stops, often at its first step in the second functional, once it is predicted to gain under 4 meV more in the first or 8 meV in the second, and that gain is counted. One that runs out of steps may have up to 50 meV left. The size correction (after Kumagai and Oba) uses a static permittivity of 9.3 to 12.9 by axis.", "Each charge's spin was chosen at a k-point that splits degenerate levels, and in PBEsol unless another came close there, so a higher one may be the true one. Only its likeliest places were calculated, so a lower one may have been missed. Only the nearest neighbours are listed, so longer bonds may be left out.", "The remaining notes are on the crystal's structure and ground state.", "The gap in r²SCAN is typically 20 to 30% too narrow, by our tests."], "caution": "Some of these results are doubtful; see the notes after them.", "structure": {"cell": {"a": 11.783, "b": 6.869, "c": 5.579}, "sites": [["Sr", "8b", 0.1612, 0.1703, 0], ["Ta", "4a", 0, 0.345, 0.4732], ["N", "4a", 0, 0.3933, 0.1271], ["N", "8b", 0.1366, 0.198, 0.5318]], "relaxed_in": "r²SCAN", "starting_structure": "a guess, made by putting other elements into another crystal's structure, and relaxing or resizing it with learned potentials"}, "values": {"stable_charges": null, "transition_levels": null, "formation_energy_with_fermi_level_at_valence_band_top_eV": null, "formation_energy_with_fermi_level_in_mid_gap_eV": null}, "ground_state": {"method": "r²SCAN", "program": "our DFT code", "energy_above_hull_meV_per_atom": 0, "magnetic_order": "none"}, "notes_on_the_results": {"notes": ["The band edges are HSE06's, by our DFT code, 3.3 eV apart. Aligned by the mean electrostatic potential, HSE06's valence-band top lies 0.49 eV below r²SCAN's, and its conduction-band bottom 0.10 eV above r²SCAN's, whose gap is 2.69 eV with the supercell's settings. These values leave out spin–orbit coupling, which hardly changes the ground state's gap. Unless it is said below, a deep level stays put while those edges move, so its depth changes by that edge's shift.", "The defect's levels aren't settled, since at a charge of +5, +2, +1, 0, −1 and −3 the whole cell rearranged. Started from the same rearrangement, the perfect supercell gains nothing that matters in PBEsol, so the rearrangement is the defect's own, and reaches too far for this cell.", "The study goes on without counting those runs of the defect, so none of the numbers below is settled. That leaves no calculated state at a charge of +5, +1, 0 and −3, though one there may be stable. It may lie far lower, so any formation energy below may be far too high, and any charge beyond those that were calculated is a guess. As the Fermi level rises through the gap, the defect's charge goes from +4 to +3, then +2, then −1. (+4/+3) lies 0.58 eV above the valence-band top and 2.70 eV below the conduction-band bottom. (+3/+2) lies 1.38 eV above the valence-band top and 1.90 eV below the conduction-band bottom. (+2/−1) isn't settled: at a charge of +1, a state that holds its electron may be missing. The charge of −1 may not be stable at all, since the state at a charge of 0 may lie lower.", "At a charge of +3, it has 5 N at 2.11 to 2.28 Å. At a charge of +2, with one unpaired electron and 66% of the atoms' spin on one Ta, it has 5 N at 2.14 to 2.47 Å. At a charge of +4, with one unpaired electron and 74% of the atoms' spin on one Ta, it has 5 N at 2.01 to 2.37 Å. At a charge of −1, it has 4 N at 2.06 to 2.37 Å.", "Formation energy, not settled: 4.77 eV with the Fermi level in mid-gap (−0.48 eV at the valence-band top and 6.25 eV at the conduction-band bottom), under the conditions of growth that favour the defect most, with a chemical potential, counted from the element at 0 K, of −0.23 eV for Ta, in equilibrium with elemental Sr and solid Ta₂N from the Materials Project. Under the conditions that favour it least, it costs 3.30 eV more. Where the energy is below zero, the defect would form until it had moved the Fermi level.", "At a charge of +3 the defect can capture an electron from the conduction-band bottom, which frees 1.90 eV. Its luminescence isn't settled, since its levels aren't, so these numbers are only for information. The atoms then move, by 3.2 amu^½ Å in mass-weighted distance, and give 0.55 eV to phonons, so the emission peaks at 1.35 eV. Of that relaxation, 0.20 eV is the correction for the cell's size, mostly for the ions' polarisation beyond it. The motion and its forces are only those within the cell. By the forces that set off that motion, the phonons' mean energy is 48 meV, and so the Huang–Rhys factor is 11. That makes the band 0.38 eV wide at half its height in the cold, and 0.45 eV at 300 K. The two states' parabolas cross 0.83 eV up, which is the classical barrier to capture without light. Any error in HSE06's gap passes into these energies.", "At a charge of +5, +2, +1, −1 and −3 at least one starting structure didn't settle, or rearranged the whole cell, and is left out. Where Ta has a partly filled d or f shell, its levels are less sure, since r²SCAN misplaces such a shell.", "These further numbers aren't settled. States at a charge of +5, +2, +1, 0, −1 and −3 aren't counted, since the whole cell rearranged. If they are counted, then by r²SCAN's own states, at +5, +4, +3, +2, +1, 0, −1, −2 and −3, (+5/+2) lies 0.87 eV above the valence-band top, (+2/+1) lies 1.12 eV below the conduction-band bottom, (+1/−1) lies 0.32 eV below the conduction-band bottom, the metastable (+1/0) lies 0.19 eV below the conduction-band bottom, the uncounted state at a charge of 0 misses being stable by 0.12 eV and the uncounted state at a charge of −3 misses being stable by 0.92 eV. The formation energy in mid-gap is then 3.67 eV, under the conditions of growth that favour the defect most."], "on_the_method": {"known_error": "This sort of defect wasn't checked systematically, but donors' levels deeper than 0.1 eV were 0.4 eV from measured ones on average, and anion vacancies' 0.6 eV; formation energies were 0.5 eV off for Schottky and Frenkel pairs, nearly all in halides, and a like calculation of neutral oxygen vacancies was 0.8 eV off."}}, "run_times": {"this_property": ["Our DFT code, r²SCAN single point (12 atoms, 48 k-points): 14 s on 4 vCPUs (Intel Xeon).", "Our DFT code, HSE06 single point (12 atoms, 48 k-points): 53 s on 16 vCPUs (Intel Xeon).", "Our DFT code, r²SCAN single point with band energies (12 atoms, 90 k-points, bands at 4 k-points): 20 s on 4 vCPUs (Intel Xeon).", "Our DFT code, r²SCAN DFPT Γ-point phonons, permittivity and Born charges with their ground state (12 atoms, 72 k-points, further k-points of its own for the field's response): 28 s on 16 vCPUs (AMD EPYC).", "pydefect, finite-size charge corrections, 34 runs: 1 to 3 s each on 4 vCPUs, summing to 79 s.", "Its runs, timed or not, include those on the perfect crystal, and any on an element, but not those behind its hull of competing phases."]}}